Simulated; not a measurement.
{"formula": "Ca3CeNp2N6", "space_group": "C2/m", "property": "orbital make-up of the electronic states", "method": {"name": "r²SCAN, with Löwdin's projections of the states", "program": "our DFT code", "known_error": "In our tests on 61 crystals, our DFT code and VASP agreed within 0.05 eV on a centre and 1 point on a share nine times in ten, but another choice of orbitals often changes a share by 10 to 60% of itself, and typically moves a centre by 0.1 eV, or by 0.3 for an early metal's d and 0.7 for a metal's p."}, "notes": ["Our DFT code projects the states on free atoms' orbitals, made orthogonal by Löwdin's method, and our own script averages over energy, so counts and shares are approximate.", "A shell's centre is the mean energy of the middle 80% of its filled states, over all its element's atoms, and its marks are the means around their 10% and 90% points. Its count includes its share of the bonds, so a formally empty shell has one too.", "What a shell has below the lowest energy that is counted, as in the 2s bands of N, O and F, is left out, so its count can be short.", "Energies are from the valence-band top, and states are counted down to −12 eV. A shell may have gaps between its marks, so its centre is a mean and needn't be a level. Weight in a distant band can pull a mark far out, and the centre too.", "In reality the 5f states of Np are much changed by spin–orbit coupling and by correlation, which are left out, so their figures are only a rough guide.", "The shares of the highest filled and the lowest empty state are means over any states that are degenerate with them. Those within 0.3 eV can differ, since a flatter band nearby can outweigh that state.", "The rest of the states lies in shells that aren't named, such as most elements' outer s, or in no orbital, as between the atoms. Most metals' empty p shells aren't projected on, so their neighbours' counts and shares take in part of that weight.", "The empty d shell of Ca is projected on for the shares, and not for the counts.", "The d shells of Ca, Ce and Np are wide enough to take in part of the neighbours' states, so their weight in the filled states can be too high.", "These states are calculated without spin–orbit coupling, which would split Ce 4f.", "The remaining notes are on the crystal's structure and ground state.", "A partly filled 5f shell has several states in r²SCAN, and a calculation can end in one that is up to 0.1 eV per atom above the lowest, with another gap and another ranking of the magnetic orders.", "The ground state's moments on neptunium are the spins alone, without the orbital moments that spin–orbit coupling brings. The real moments on neptunium, and their order, may be quite different, or they may vanish.", "r²SCAN puts the filled 5f levels of neptunium too high and the empty ones too low, so the real gap may be much wider than r²SCAN's.", "r²SCAN can choose the wrong magnetic order, or give one to a crystal that really has none."], "values": {"filled_shells": {"Ce 5d": {"electrons_per_atom": 1.7, "centre_eV": -2.95, "lower_mark_eV": -4.0, "upper_mark_eV": -1.7}, "Ce 4f": {"electrons_per_atom": 0.9, "centre_eV": -1.8, "lower_mark_eV": -3.0, "upper_mark_eV": -0.3}, "Np 6d": {"electrons_per_atom": 1.7, "centre_eV": -3.08, "lower_mark_eV": -4.1, "upper_mark_eV": -1.8}, "Np 5f": {"electrons_per_atom": 3.8, "centre_eV": -0.96, "lower_mark_eV": -2.7, "upper_mark_eV": -0.2}, "N 2p": {"electrons_per_atom": 4.2, "centre_eV": -2.58, "lower_mark_eV": -3.8, "upper_mark_eV": -1.6}}, "shares_within_0.3_eV_of_the_valence_band_top_percent": {"Np 5f": 76, "N 2p": 12, "Ce 4f": 5, "Ca 3d": 3, "Np 6d": 2, "Ce 5d": 1, "the rest": 1}, "shares_within_0.3_eV_of_the_conduction_band_bottom_percent": {"Ce 4f": 76, "Np 5f": 8, "Ca 3d": 7, "Np 6d": 4, "Ce 5d": 2, "N 2p": 1, "the rest": 1}, "shares_of_the_highest_filled_state_percent": {"Np 5f": 58, "N 2p": 19, "Ce 4f": 16, "Ca 3d": 3, "Np 6d": 2, "the rest": 2}, "shares_of_the_lowest_empty_state_percent": {"Ce 4f": 80, "Ca 3d": 9, "Np 6d": 7, "Np 5f": 2, "N 2p": 1, "the rest": 1}}, "structure": {"cell": {"a": 15.328, "b": 3.538, "c": 6.996, "beta": 102.46}, "sites": [["Ca", "2a", 0, 0, 0], ["Ca", "4i", 0.3331, 0, 0.6665], ["Ce", "2c", 0, 0, 0.5], ["Np", "4i", 0.3333, 0, 0.1659], ["N", "4i", 0.1626, 0, 0.6051], ["N", "4i", 0.173, 0, 0.0652], ["N", "4i", 0.4916, 0, 0.2626]], "relaxed_in": "r²SCAN", "starting_structure": "a calculated one from the Alexandria database"}, "ground_state": {"method": "r²SCAN", "program": "our DFT code", "energy_above_hull_meV_per_atom": 7, "magnetic_order": "antiferromagnetic"}, "notes_on_the_results": {"notes": ["The remaining notes are on the crystal's structure and ground state.", "Against the structure on which the magnetic orders were first compared, the lowest one's relaxation shifts atoms by up to 0.04 Å."]}, "run_times": {"this_property": ["Our DFT code, r²SCAN single point with density of states, 2 runs (24 atoms, 243 k-points, 1,024-point k-mesh for the density of states, spin-polarised): 18 to 23 min each on 16 vCPUs (Intel Xeon).", "Of these, the runs added for the analysis of the shells (methods run: r²SCAN) used 4.8 vCPU-hours.", "Of these, the runs added for the analysis of the band edges (methods run: r²SCAN) used 6.2 vCPU-hours.", "A calculation may also rest on runs that weren't added for it."]}}